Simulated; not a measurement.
{"formula": "LaNiN3", "space_group": "Cmmm", "property": "relaxed structure and formation energy", "method": {"name": "r²SCAN", "program": "dft", "known_error": "On compounds other than oxides and halides in our tests, it missed measured formation enthalpies by 0.06 eV per atom and volumes by 1.6% on average. Its competing phases and elements may have used any of our builds. Put on one zero, their energies agreed within 0.13 meV per atom in nine of ten, but about one magnetic run in fifty ended in another state."}, "notes": ["A learned potential took the relaxation's first steps, and DFT finished it. No distortion of lower symmetry was looked for, except any that an order of spins or orbitals brings, so the crystal may be unstable against one.", "The hull is built from a list of measured and predicted phases of these elements, in the same method. Most of those were relaxed by a learned potential and then loosely by DFT, which in a few left the potential's cell as it was.", "In our tests the cohesive energies of 22 transition metals missed by 0.4 eV per atom on average, and a compound carries its elements' errors in proportion.", "The states at the Fermi level are averaged over about 0.1 eV.", "A label such as N1 counts that element's sites, in the structure's order.", "The formation energy is relative to double hcp La, ferromagnetic fcc Ni and N₂ molecules."], "caution": "Some of these results are doubtful; see the notes after them.", "values": {"formation_energy_eV_per_atom": -0.596, "energy_above_hull_meV_per_atom": 36, "cohesive_energy_eV_per_atom": 5.19, "band_gap_eV": 0.0, "states_at_fermi_level_per_eV_per_atom": 0.12, "unenhanced_sommerfeld_coefficient_mJ_per_K2_per_mol_of_atoms": 0.28, "density_g_per_cm3": 6.08, "volume_Å3_per_atom": 13.08, "magnetic_order": "none", "dimensions_of_bonding": 3, "is_polar": false, "nearest_neighbours_Å": {"N–N": 1.21, "Ni–N": 1.85, "La–N": 2.52}, "neighbours": {"La": "8 N (4 at 2.52 and 4 at 2.78 Å), 6 Ni (2 at 3.14 and 4 at 3.32 Å) and 4 La (2 at 3.45 and 2 at 3.68 Å) [distorted LaN₈ cube; 4 more N at 3.61 Å]", "Ni": "4 N (2 at 1.85 and 2 at 2.02 Å) and 6 La (2 at 3.14 and 4 at 3.32 Å) [NiN₄ square]", "N1": "2 Ni at 2.02 Å (180° apart) and 4 La at 2.52 Å", "N2": "1 N at 1.21 Å, 1 Ni at 1.85 Å (N–N–Ni 135°) and 2 La at 2.78 Å"}, "shortest_distances_of_other_pairs_Å": {"Ni–Ni": 3.45}, "lowest_mixture_of_other_formulas": [{"formula": "La2NiN2", "space_group": "I4/mmm", "share_of_atoms": 0.5, "formation_energy_eV_per_atom": -1.252, "structure_is_from": "Alexandria"}, {"formula": "N2", "space_group": "Pa-3", "share_of_atoms": 0.4, "formation_energy_eV_per_atom": -0.016, "structure_is_from": "the Materials Project"}, {"formula": "Ni", "share_of_atoms": 0.1}], "energy_above_that_mixture_meV_per_atom": 36}, "structure": {"cell": {"a": 5.642, "b": 13.437, "c": 3.45}, "sites": [["La", "4i", 0, 0.1619, 0], ["Ni", "4j", 0, 0.3572, 0.5], ["N", "4f", 0.25, 0.25, 0.5], ["N", "8q", 0.2304, 0.4548, 0.5]], "relaxed_in": "r²SCAN", "before_relaxation": {"source": "a calculated one from the Alexandria database", "space_group": "Cmmm", "cell": {"a": 5.647, "b": 13.59, "c": 3.457}, "sites": [["La", "4i", 0, 0.1631, 0], ["Ni", "4j", 0, 0.3566, 0.5], ["N", "4f", 0.25, 0.25, 0.5], ["N", "8q", 0.2323, 0.4552, 0.5]]}}, "notes_on_the_results": {"notes": ["Through its 8 N, La shares faces with 2 La, edges with 2 La and 6 Ni, and corners with 4 La. Through its 4 N, Ni shares edges with 6 La, and corners with 2 Ni (Ni–N–Ni 180°).", "Another structure of this formula, one built by analogy with a form of LaCoN₃, in space group C2/m, lies 12 meV per atom above the crystal.", "No lower state came from starting with parallel or opposed spins. The first, coarse run had moments, which died in the relaxation.", "It has no gap, as the valence and conduction bands overlap, by at least 0.28 eV.", "Its bands, in r²SCAN, touch or overlap only slightly, and that functional can close a real gap."]}, "run_times": {"relaxation_and_ground_state": ["The learned potential PET-OMat, first guess at the structure, which DFT may not use (10 atoms): 14 s on 4 vCPUs (AMD EPYC).", "r²SCAN single point, 10 runs (10 atoms): from 11 s (280 k-points, light settings) to 52 s (280 k-points, spin-polarised, light settings) on 4 vCPUs (Intel Xeon), summing to 4.2 min.", "r²SCAN single point, 4 runs (20 atoms, spin-polarised, light settings): from 9 s to 23 s (both of those: 160 k-points) on 16 vCPUs (Intel Xeon), summing to 67 s.", "r²SCAN relaxation, 2 runs (10 atoms, 320 k-points, spin-polarised, 6 steps): 21 to 28 s each on 16 vCPUs (Intel Xeon).", "r²SCAN single point with band energies, 2 runs (10 atoms, 320 k-points): 12 s (bands at 286 k-points) and 39 s (bands at 922 k-points) on 16 vCPUs (Intel Xeon).", "r²SCAN single point with band energies, 2 runs (10 atoms, 320 k-points): 18 s (bands at 48 k-points) and 19 s (bands at 60 k-points) on 4 vCPUs (Intel Xeon).", "Together these used 65 vCPU-minutes."]}}